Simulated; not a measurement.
{"material": "amorphous SiO₂/largely crystalline HfO₂ with an oxide layer of 75% Y and 25% Ti", "family": "dipole layers between amorphous silica and largely crystalline hafnia", "design": {"dopant": "Ti", "codopant": "Y", "share": 75}, "added_cations_1e14_per_cm2": {"Ti": 1.81, "Y": 5.44}, "method": "Learned potentials made this structure. NEP89 quenched the two films, and PET-MAD relaxed them, and then, with every mass set to 25 u, melted the middle of the stack at 5000 K, held it at 3200 K for 4.5 ps, cooled it to 1400 K in 9 ps and then to 100 K, and relaxed it. r²SCAN at 500 eV (PAW, Γ point, dipole correction) then relaxed it for up to 12 steps, towards 0.12 eV/Å. Atoms tagged 0 stayed where the potentials put them, and those tagged 2 moved as one body. The undoped stacks' and crystalline oxides' values were calculated beforehand in the DFT code, with the same PAW files. A threshold shift is the vacuum step of a blank, which is the same stack with a layer of HfO₂, less this stack's.", "check_against_measurements": "This method missed its check: for six elements, differences between mean shifts were 0.32 V off, where 0.25 was allowed and predicting no change gives 0.44. That supports a large change's direction, and not its size. The other quantities are unchecked. Measured with Ti alone, in other stacks: about +0.25 V for 1 nm of its oxide (Maeng et al., Applied Physics Letters 96, 082905, 2010). Measured with Y alone, in other stacks: −0.14 V for 0.1 nm of its oxide, and −0.22 V for 0.7 nm (Zheng et al., IEEE Transactions on Electron Devices, 2022).", "limits": "There is no silicon channel, gate metal or fixed charge, and the layer was put at the interface by hand. The potentials have no explicit long-range electrostatics. PET-MAD's energies favour large dipoles more than r²SCAN's do, so it probably exaggerates differences between layers. The slab's free faces can set its gap. The melt's height is fixed by an assumed volume for each oxide, which the added thickness mostly repeats.", "note": "This is one small glass. Its step scatters from glass to glass by 0.6 to 1.2 V, depending on the layer, so only the mean of many is a prediction. A state's shares are as the DFT code divides it among the atoms, and another division would give other shares.", "zero_of_the_shifts": "The blank only adds HfO₂ to HfO₂, which should shift nothing, yet its vacuum step lies 0.26 ± 0.05 V from that of the stack with no layer, for an unknown cause. So the zero of these shifts is unsure by about that much, and those from the blank were mostly more negative than the measured ones. This layer's mean shift is negative from the blank and positive from the stack with no layer, so the calculation doesn't show which way it moves a threshold.", "threshold_shift_of_all_cells_V": {"mean": -0.217, "standard_error": 0.07, "cells": 128, "mean_from_the_stack_with_no_layer": 0.047}, "r2SCAN": {"vacuum_step_hafnia_less_silica_eV": -1.24, "slab_gap_eV": 3.719, "highest_filled_state_shares": {"Si": 0.03, "O": 0.95, "Hf": 0.0, "Y": 0.02, "Ti": 0.0}, "lowest_empty_state_shares": {"Si": 0.0, "O": 0.22, "Hf": 0.01, "Y": 0.02, "Ti": 0.75}, "threshold_shift_V": 0.619, "largest_force_left_eV_per_angstrom": 0.11, "dopants": {"Ti": {"effective_coordination_number": 4.78, "oxygen_bond_angstrom": 1.899, "share_of_its_oxygens_on_Si": 0.44, "share_of_its_oxygens_on_Hf": 0.44}, "Y": {"effective_coordination_number": 5.02, "oxygen_bond_angstrom": 2.271, "share_of_its_oxygens_on_Si": 0.61, "share_of_its_oxygens_on_Hf": 0.39}}, "Si_O_Si_bridges": 42, "oxygens_on_one_Si": 13, "O_O_bonds": 0}, "structure_from_the_learned_potentials": {"cell_angstrom": [10.5, 10.5, 30.0], "elements": "Si O O Si Si O O O O Si O O O Si O Si O Si O O O O Si O Si Si Si Si O O Si O O O Si Si Si Si O O O O Si O O O Si O O O O O O O O Si O O O O O O O O O Si O Si O Si O Si O O O Hf O O Hf O Hf Hf Hf O O Hf Hf O Hf O O O Hf O Hf O O O O O Hf Hf O O Hf O Hf O O O O O O Hf Hf O O Hf O O O O O Hf O Hf O O O Hf O Hf O O O Hf Hf O O Hf O O O O O Y O O Y O Y O O Ti O O Y O Y O Ti O O Y O", "tags": "011110101110101011011100011100110011010010000101001111111101111000100001212211212121211222211211112122212211112111122122121122222212211212112121111111111111111111111", "positions_angstrom": [[6.169, 8.598, 8.864], [9.657, 10.172, 12.461], [9.951, 3.028, 10.351], [8.353, 0.35, 11.726], [7.397, 1.763, 14.107], [3.147, 6.063, 7.105], [0.747, 7.14, 11.63], [7.966, 6.501, 6.362], [5.622, 8.15, 10.338], [9.75, 6.636, 12.094], [7.116, 3.269, 14.683], [3.481, 0.656, 8.525], [3.706, 6.428, 13.973], [1.668, 5.991, 7.795], [7.11, 9.795, 11.754], [1.436, 3.488, 6.496], [9.316, 7.008, 16.167], [0.403, 10.12, 13.491], [7.749, 8.847, 9.055], [1.738, 9.466, 12.874], [5.073, 1.304, 10.52], [2.456, 8.889, 10.506], [9.06, 3.06, 6.842], [9.16, 4.525, 7.486], [2.323, 1.757, 8.712], [0.222, 3.87, 11.523], [4.757, 7.647, 14.337], [1.272, 7.83, 10.228], [2.502, 4.258, 5.483], [5.231, 5.897, 5.705], [8.983, 8.001, 9.643], [0.822, 3.06, 12.848], [0.892, 1.212, 9.234], [1.892, 6.64, 9.275], [5.783, 8.848, 11.822], [1.493, 2.661, 14.387], [6.396, 6.218, 6.849], [2.839, 9.872, 11.752], [6.425, 4.864, 7.786], [9.197, 1.808, 7.875], [8.59, 1.134, 15.058], [5.918, 7.503, 7.704], [6.14, 3.351, 7.209], [2.119, 2.193, 7.16], [5.834, 2.175, 8.279], [3.016, 2.789, 9.752], [3.899, 4.96, 6.132], [4.387, 9.628, 12.089], [10.445, 3.09, 5.901], [4.702, 3.563, 6.46], [9.478, 7.078, 13.631], [2.708, 0.971, 11.555], [9.654, 5.018, 12.088], [1.486, 4.662, 10.995], [5.809, 7.786, 13.058], [3.767, 2.141, 11.078], [4.042, 9.004, 14.769], [8.863, 0.726, 10.225], [7.493, 2.953, 6.326], [5.413, 6.923, 15.683], [8.684, 7.394, 11.131], [10.479, 8.664, 9.661], [0.337, 8.849, 18.891], [9.209, 6.753, 8.693], [0.376, 6.528, 6.874], [5.028, 0.92, 8.943], [7.863, 1.669, 12.552], [9.854, 1.72, 9.357], [5.696, 10.062, 8.443], [9.309, 6.097, 7.244], [1.32, 4.409, 7.856], [9.234, 8.058, 14.922], [7.282, 10.141, 22.7], [2.083, 8.756, 20.865], [2.029, 2.406, 24.465], [5.533, 3.777, 22.99], [7.174, 5.957, 18.69], [9.112, 1.029, 20.68], [3.784, 6.361, 24.093], [1.885, 6.286, 20.252], [2.032, 3.776, 22.992], [5.52, 10.01, 19.137], [9.032, 9.028, 22.992], [3.94, 0.756, 18.696], [5.535, 5.216, 24.516], [7.237, 2.033, 20.458], [0.333, 7.608, 20.442], [7.281, 7.616, 22.508], [0.284, 6.362, 24.093], [0.28, 7.614, 22.508], [9.032, 7.657, 24.466], [7.324, 8.558, 18.883], [2.123, 10.092, 18.857], [5.534, 10.466, 24.515], [2.153, 4.726, 19.034], [1.767, 5.353, 17.138], [8.952, 3.536, 20.795], [2.062, 10.431, 16.905], [2.029, 7.656, 24.468], [0.441, 2.865, 15.68], [2.031, 9.026, 22.994], [7.284, 6.362, 24.092], [3.777, 7.614, 22.509], [6.193, 0.711, 14.523], [0.282, 1.113, 24.09], [0.282, 10.14, 22.702], [0.289, 2.213, 20.332], [5.544, 8.719, 20.795], [1.999, 1.007, 20.382], [9.257, 6.293, 20.088], [0.278, 2.364, 22.506], [5.531, 6.211, 20.601], [2.027, 3.511, 20.831], [8.836, 4.599, 19.022], [7.3, 7.292, 20.393], [9.032, 10.466, 24.516], [3.776, 2.364, 22.506], [5.471, 4.725, 19.139], [0.284, 4.892, 22.703], [2.033, 10.465, 24.516], [3.896, 5.988, 18.677], [5.53, 2.407, 24.461], [2.969, 2.076, 14.811], [3.779, 7.391, 20.322], [2.035, 5.214, 24.517], [3.783, 1.113, 24.091], [9.03, 2.407, 24.462], [3.783, 4.891, 22.702], [5.53, 7.657, 24.464], [9.033, 3.778, 22.99], [3.75, 8.743, 18.862], [7.283, 1.114, 24.089], [3.782, 10.14, 22.702], [5.504, 3.497, 20.829], [0.809, 0.987, 14.2], [5.532, 9.028, 22.991], [3.775, 2.074, 20.366], [7.278, 2.366, 22.505], [5.463, 0.952, 20.701], [9.064, 10.087, 19.193], [9.034, 5.216, 24.516], [0.126, 0.954, 18.645], [7.283, 4.893, 22.7], [9.021, 8.742, 20.864], [8.794, 10.103, 17.151], [0.038, 0.762, 16.327], [0.257, 3.82, 18.916], [5.88, 9.67, 17.004], [0.072, 4.99, 15.846], [7.273, 0.567, 19.082], [7.106, 7.523, 16.91], [3.745, 3.466, 18.87], [4.099, 3.281, 12.119], [7.281, 0.06, 16.101], [6.623, 1.716, 16.846], [10.409, 9.213, 14.801], [3.705, 5.337, 15.987], [7.781, 8.758, 15.119], [2.844, 4.913, 12.559], [7.176, 3.374, 18.882], [7.03, 3.408, 16.544], [2.0, 4.434, 14.549], [8.718, 4.285, 16.968], [3.997, 0.37, 15.727], [5.544, 4.412, 16.954]]}, "structure_after_r2SCAN": {"cell_angstrom": [10.5, 10.5, 30.0], "elements": "Si O O Si Si O O O O Si O O O Si O Si O Si O O O O Si O Si Si Si Si O O Si O O O Si Si Si Si O O O O Si O O O Si O O O O O O O O Si O O O O O O O O O Si O Si O Si O Si O O O Hf O O Hf O Hf Hf Hf O O Hf Hf O Hf O O O Hf O Hf O O O O O Hf Hf O O Hf O Hf O O O O O O Hf Hf O O Hf O O O O O Hf O Hf O O O Hf O Hf O O O Hf Hf O O Hf O O O O O Y O O Y O Y O O Ti O O Y O Y O Ti O O Y O", "tags": "011110101110101011011100011100110011010010000101001111111101111000100001212211212121211222211211112122212211112111122122121122222212211212112121111111111111111111111", "positions_angstrom": [[6.169, 8.598, 8.864], [9.681, 10.298, 12.464], [9.787, 3.054, 10.277], [8.362, 0.372, 11.675], [7.322, 1.848, 13.921], [3.147, 6.063, 7.105], [0.813, 7.093, 11.579], [7.966, 6.501, 6.362], [5.623, 8.138, 10.332], [9.8, 6.633, 12.083], [6.973, 3.347, 14.463], [3.481, 0.656, 8.525], [3.589, 6.469, 13.787], [1.668, 5.991, 7.795], [7.141, 9.785, 11.727], [1.436, 3.488, 6.496], [9.285, 7.11, 16.118], [0.462, 10.19, 13.443], [7.749, 8.847, 9.055], [1.717, 9.456, 12.755], [5.058, 1.366, 10.512], [2.48, 8.917, 10.432], [9.06, 3.06, 6.842], [9.16, 4.525, 7.486], [2.323, 1.757, 8.712], [0.083, 3.804, 11.489], [4.628, 7.657, 14.267], [1.281, 7.867, 10.191], [2.502, 4.258, 5.483], [5.231, 5.897, 5.705], [8.988, 8.009, 9.636], [0.521, 2.804, 12.696], [0.892, 1.212, 9.234], [1.892, 6.64, 9.275], [5.786, 8.878, 11.803], [1.416, 2.789, 14.158], [6.396, 6.218, 6.849], [2.849, 9.913, 11.683], [6.425, 4.864, 7.786], [9.197, 1.808, 7.875], [8.524, 1.261, 14.881], [5.918, 7.503, 7.704], [6.14, 3.351, 7.209], [2.119, 2.193, 7.16], [5.834, 2.175, 8.279], [3.024, 2.826, 9.701], [3.899, 4.96, 6.132], [4.399, 9.691, 12.0], [10.445, 3.09, 5.901], [4.702, 3.563, 6.46], [9.613, 7.09, 13.635], [2.705, 1.019, 11.534], [9.621, 5.029, 12.101], [1.352, 4.529, 10.899], [5.739, 7.817, 13.023], [3.747, 2.21, 11.052], [3.949, 9.051, 14.668], [8.897, 0.66, 10.173], [7.493, 2.953, 6.326], [5.302, 6.876, 15.536], [8.74, 7.421, 11.141], [10.484, 8.679, 9.639], [0.234, 8.955, 18.667], [9.209, 6.753, 8.693], [0.376, 6.528, 6.874], [5.028, 0.92, 8.943], [7.807, 1.732, 12.378], [9.854, 1.72, 9.357], [5.696, 10.062, 8.443], [9.309, 6.097, 7.244], [1.32, 4.409, 7.856], [9.254, 8.146, 14.868], [7.181, 10.213, 22.451], [1.977, 8.825, 20.624], [1.927, 2.477, 24.216], [5.431, 3.849, 22.741], [7.065, 6.032, 18.441], [9.015, 1.122, 20.459], [3.683, 6.432, 23.844], [1.72, 6.369, 19.928], [1.931, 3.847, 22.744], [5.433, 10.083, 18.918], [8.93, 9.099, 22.744], [3.858, 0.825, 18.437], [5.434, 5.287, 24.267], [7.145, 2.122, 20.21], [0.217, 7.683, 20.196], [7.179, 7.687, 22.26], [0.183, 6.434, 23.844], [0.178, 7.686, 22.259], [8.931, 7.728, 24.217], [7.207, 8.642, 18.64], [2.033, 10.149, 18.67], [5.432, 10.537, 24.267], [2.083, 4.796, 18.722], [1.804, 5.239, 16.748], [8.858, 3.629, 20.544], [1.958, 10.54, 16.733], [1.928, 7.727, 24.219], [0.333, 2.998, 15.415], [1.93, 9.098, 22.745], [7.182, 6.434, 23.843], [3.676, 7.686, 22.26], [6.147, 0.762, 14.316], [0.181, 1.184, 23.842], [0.181, 10.212, 22.453], [0.19, 2.327, 20.086], [5.445, 8.793, 20.563], [1.907, 1.09, 20.148], [9.145, 6.384, 19.83], [0.177, 2.436, 22.257], [5.46, 6.286, 20.381], [1.945, 3.599, 20.566], [8.746, 4.693, 18.755], [7.199, 7.371, 20.147], [8.931, 10.537, 24.267], [3.674, 2.436, 22.258], [5.369, 4.805, 18.896], [0.182, 4.963, 22.454], [1.932, 10.536, 24.268], [3.782, 6.042, 18.559], [5.428, 2.479, 24.213], [2.958, 2.53, 14.839], [3.672, 7.45, 20.094], [1.934, 5.286, 24.269], [3.681, 1.185, 23.842], [8.928, 2.479, 24.213], [3.681, 4.962, 22.454], [5.428, 7.728, 24.215], [8.931, 3.85, 22.741], [3.658, 8.813, 18.644], [7.182, 1.185, 23.84], [3.68, 10.212, 22.454], [5.406, 3.573, 20.573], [1.08, 0.984, 14.178], [5.43, 9.1, 22.743], [3.68, 2.154, 20.107], [7.176, 2.438, 22.257], [5.362, 1.03, 20.462], [8.966, 10.183, 18.976], [8.932, 5.287, 24.267], [0.013, 1.072, 18.435], [7.182, 4.964, 22.451], [8.907, 8.828, 20.623], [8.71, 10.226, 16.939], [-0.049, 0.93, 16.175], [0.161, 3.924, 18.661], [5.775, 9.75, 16.772], [-0.014, 5.124, 15.518], [7.176, 0.655, 18.859], [6.979, 7.563, 16.683], [3.656, 3.517, 18.59], [3.99, 3.406, 12.063], [7.185, 0.144, 15.902], [6.52, 1.778, 16.632], [10.414, 9.313, 14.746], [3.58, 4.892, 15.457], [7.776, 8.804, 14.936], [2.857, 5.223, 12.101], [7.108, 3.452, 18.623], [6.95, 3.478, 16.336], [1.762, 4.545, 13.992], [8.64, 4.393, 16.7], [3.846, 0.436, 15.63], [5.454, 4.429, 16.733]]}, "run_times": ["melt and quench of 2 cells with the learned potential PET-MAD, 64 runs (165 atoms): 2,120 to 9,281 s each on 4 vCPUs (AMD EPYC, Intel Xeon).", "r²SCAN relaxation, 128 runs (165 atoms): 113 to 1,138 s each on 16 vCPUs (AMD EPYC, Intel Xeon).", "HSE06 single point, 4 runs (165 atoms): 720 to 931 s each on 16 vCPUs (Intel Xeon)."]}